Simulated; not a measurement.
{"formula": "NbPd6Cu5", "space_group": "Cmmm", "property": "relaxed structure and formation energy", "method": {"name": "r²SCAN", "program": "dft", "known_error": "On alloys and other crystals with few anions or none in our tests, it missed measured formation enthalpies by 0.05 eV per atom and volumes by 1.5% on average. Its competing phases and elements may have used any of our builds. Put on one zero, their energies agreed within 0.13 meV per atom in nine of ten, but about one magnetic run in fifty ended in another state."}, "notes": ["A learned potential took the relaxation's first steps, and DFT finished it. No distortion of lower symmetry was looked for, except any that an order of spins or orbitals brings, so the crystal may be unstable against one.", "The hull is built from a list of measured and predicted phases of these elements, in the same method. Most of those were relaxed by a learned potential and then loosely by DFT, which in a few left the potential's cell as it was.", "In our tests the cohesive energies of 22 transition metals missed by 0.4 eV per atom on average, and a compound carries its elements' errors in proportion.", "The states at the Fermi level are averaged over about 0.1 eV.", "A label such as Pd1 counts that element's sites, in the structure's order.", "The formation energy is relative to bcc Nb, fcc Pd (ferromagnetic in r²SCAN, unlike the real metal; the moments lower that metal by about 10 meV per Pd atom) and fcc Cu.", "Our list of phases has no other structure of this formula, so none was compared."], "structure": {"cell": {"a": 3.958, "b": 11.834, "c": 7.037}, "sites": [["Nb", "2a", 0, 0, 0], ["Pd", "4l", 0, 0.5, 0.251], ["Pd", "8n", 0, 0.167, 0.2528], ["Cu", "2d", 0, 0, 0.5], ["Cu", "4i", 0, 0.3307, 0], ["Cu", "4j", 0, 0.3355, 0.5]], "relaxed_in": "r²SCAN", "before_relaxation": {"source": "a calculated one from the Alexandria database", "space_group": "Cmmm", "cell": {"a": 3.998, "b": 11.925, "c": 7.167}, "sites": [["Nb", "2a", 0, 0, 0], ["Pd", "4l", 0, 0.5, 0.2502], ["Pd", "8n", 0, 0.1669, 0.2525], ["Cu", "2d", 0, 0, 0.5], ["Cu", "4i", 0, 0.3311, 0], ["Cu", "4j", 0, 0.3355, 0.5]]}}, "values": {"formation_energy_eV_per_atom": -0.217, "energy_above_hull_meV_per_atom": 9, "cohesive_energy_eV_per_atom": 4.43, "band_gap_eV": 0.0, "states_at_fermi_level_per_eV_per_atom": 0.33, "unenhanced_sommerfeld_coefficient_mJ_per_K2_per_mol_of_atoms": 0.79, "density_g_per_cm3": 10.57, "volume_Å3_per_atom": 13.73, "magnetic_order": "none", "dimensions_of_bonding": 3, "is_polar": false, "nearest_neighbours_Å": {"Pd–Cu": 2.62, "Nb–Pd": 2.65}, "neighbours": {"Nb": "8 Pd (4 at 2.65 and 4 at 2.66 Å) and 4 Cu at 2.82 Å [cuboctahedron]", "Pd1": "6 Cu (2 at 2.62, 2 at 2.64 and 2 at 2.67 Å), 2 Nb at 2.65 Å and 4 Pd at 2.80 Å [cuboctahedron]", "Pd2": "7 Cu at 2.63 to 2.66 Å, 1 Nb at 2.66 Å and 4 Pd (2 at 2.79 and 2 at 2.80 Å) [cuboctahedron]", "Cu1": "8 Pd (4 at 2.63 and 4 at 2.64 Å) and 4 Cu at 2.78 Å [cuboctahedron]", "Cu2": "8 Pd (2 at 2.63, 4 at 2.66 and 2 at 2.67 Å), 2 Cu at 2.75 Å and 2 Nb at 2.82 Å [cuboctahedron]", "Cu3": "8 Pd (2 at 2.62, 4 at 2.64 and 2 at 2.65 Å) and 4 Cu (2 at 2.78 and 2 at 2.83 Å) [cuboctahedron]"}, "shortest_distances_of_other_pairs_Å": {"Nb–Nb": 3.96}, "lowest_mixture_of_other_formulas": [{"formula": "NbPd5Cu2", "space_group": "I4/mmm", "share_of_atoms": 0.667, "formation_energy_eV_per_atom": -0.289, "structure_is_by_analogy": true}, {"formula": "PdCu3", "space_group": "P4/mmm", "share_of_atoms": 0.333, "formation_energy_eV_per_atom": -0.102, "structure_is_from": "the Materials Project"}], "energy_above_that_mixture_meV_per_atom": 9}, "notes_on_the_results": {"notes": ["No lower state came from starting with parallel or opposed spins."]}, "run_times": {"relaxation_and_ground_state": ["The learned potential PET-MAD, first guess at the structure, which DFT may not use (12 atoms): 9 s on 4 vCPUs (AMD EPYC).", "r²SCAN single point, 10 runs (12 atoms): from 15 s (225 k-points, light settings) to 41 s (225 k-points, spin-polarised, light settings) on 4 vCPUs (Intel Xeon), summing to 3.9 min.", "r²SCAN single point, 4 runs (24 atoms, spin-polarised, light settings): from 15 s (108 k-points) to 30 s (150 k-points) on 16 vCPUs (AMD EPYC), summing to 86 s.", "r²SCAN relaxation (12 atoms, 240 k-points, 7 steps): 15 s on 16 vCPUs (AMD EPYC).", "r²SCAN single point with band energies (12 atoms, 300 k-points, bands at 244 k-points): 19 s on 16 vCPUs (AMD EPYC).", "Together these used 48 vCPU-minutes."]}}